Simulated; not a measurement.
{"series": "on α-cristobalite SiO₂(101) with 4.9 single silanols per nm²: first MnL₂ binds at O–H and loses L as HL; and in this step H₂O replaces the grafted group's L with OH, releasing HL", "what_changes": "the ligand L", "about": "These values are gathered from the members' own records, and the series may have further members that aren't given here. A pair of members is compared in the methods that have both. The methods disagree on it if two put it in opposite orders, each by more than any stated margin, and it's otherwise too close to tell if one is within that margin. Signs are counted likewise. A percentage is null where the mean size is within the margin. Agreement between methods doesn't show that they're right.", "quantities": [{"quantity": "the barrier from the lowest earlier minimum on the surface to the saddle, in eV", "methods_and_checks": ["Plane-wave PAW DFT on slabs in the DFT code, with no zero-point terms. A learned potential proposed the structures, r²SCAN+rVV10 converged them, and any other method is a single point on those. This sort of step missed our check against measurements. Against 4 measured apparent activation energies, of silanes with silica's OH and of water with Al–CH₃, with zero-point terms added, r²SCAN+rVV10 was off by 0.27 eV on average (31% of their mean size), and too low in 2. On the same structures the error was 0.26 eV (30%) in HSE06-D3(BJ), 0.28 eV (33%) in rev-vdW-DF2, 0.48 eV (56%) in RPBE. Of 5 differences over 0.3 eV between those cases, r²SCAN+rVV10 had the right sign in 3, and was off by 0.45 eV (55%) on average. One reference was measured in supercritical CO₂, and one is our slope through two measured rates. No barrier of a metal precursor, or on a nitride, was checked. As a rough test of energies, one molecule's ligand exchanges in r²SCAN+rVV10 released this share of a whole cycle's measured heat, which includes the film's condensation: 72% for Al₂O₃. RPBE has no dispersion term, so can put a state that dispersion binds, as it does a large adsorbed molecule, far too high. The methods' agreement is therefore also counted without it."], "members": [{"member": "Cp", "note": "Its own record lists a doubt.", "r²SCAN+rVV10": 0.62, "HSE06-D3(BJ)": 0.76, "rev-vdW-DF2": 0.58, "RPBE": 0.52, "ωB97M-V": 0.86}, {"member": "EtCp", "r²SCAN+rVV10": 0.65, "HSE06-D3(BJ)": 0.7, "rev-vdW-DF2": 0.59, "RPBE": 0.36, "ωB97M-V": 0.92}, {"member": "iPr-amd", "note": "Its value was withheld."}], "agreement": {"margin": 0.03, "all methods but RPBE": {"on_each_member's_sign": {"agree": 2, "disagree": 0}, "on_each_pair's_order": {"agree": 0, "disagree": 1}}, "all methods": {"on_each_member's_sign": {"agree": 2, "disagree": 0}, "on_each_pair's_order": {"agree": 0, "disagree": 1}}, "HSE06-D3(BJ) against r²SCAN+rVV10": {"on_each_member's_sign": {"agree": 2, "disagree": 0}, "on_each_pair's_order": {"agree": 0, "disagree": 0, "too_close_to_tell": 1}, "mean_difference": 0.095, "mean_absolute_difference_as_percent_of_the_mean_size": 15.0, "mean_absolute_difference_in_changes_between_members_as_percent_of_their_mean_size": 300.0}, "rev-vdW-DF2 against r²SCAN+rVV10": {"on_each_member's_sign": {"agree": 2, "disagree": 0}, "on_each_pair's_order": {"agree": 0, "disagree": 0, "too_close_to_tell": 1}, "mean_difference": -0.05, "mean_absolute_difference_as_percent_of_the_mean_size": 7.9, "mean_absolute_difference_in_changes_between_members_as_percent_of_their_mean_size": 66.7}, "ωB97M-V against r²SCAN+rVV10": {"on_each_member's_sign": {"agree": 2, "disagree": 0}, "on_each_pair's_order": {"agree": 0, "disagree": 0, "too_close_to_tell": 1}, "mean_difference": 0.255, "mean_absolute_difference_as_percent_of_the_mean_size": 40.2, "mean_absolute_difference_in_changes_between_members_as_percent_of_their_mean_size": 100.0}, "RPBE against r²SCAN+rVV10": {"on_each_member's_sign": {"agree": 2, "disagree": 0}, "on_each_pair's_order": {"agree": 0, "disagree": 0, "too_close_to_tell": 1}, "mean_difference": -0.195, "mean_absolute_difference_as_percent_of_the_mean_size": 30.7, "mean_absolute_difference_in_changes_between_members_as_percent_of_their_mean_size": 633.3}}}, {"quantity": "the largest rise on the whole way from the reactants to the products, any desorption included, in eV", "methods_and_checks": ["Plane-wave PAW DFT on slabs in the DFT code, with no zero-point terms. A learned potential proposed the structures, r²SCAN+rVV10 converged them, and any other method is a single point on those. This sort of step missed our check against measurements. Against 4 measured apparent activation energies, of silanes with silica's OH and of water with Al–CH₃, with zero-point terms added, r²SCAN+rVV10 was off by 0.27 eV on average (31% of their mean size), and too low in 2. On the same structures the error was 0.26 eV (30%) in HSE06-D3(BJ), 0.28 eV (33%) in rev-vdW-DF2, 0.48 eV (56%) in RPBE. Of 5 differences over 0.3 eV between those cases, r²SCAN+rVV10 had the right sign in 3, and was off by 0.45 eV (55%) on average. One reference was measured in supercritical CO₂, and one is our slope through two measured rates. No barrier of a metal precursor, or on a nitride, was checked. As a rough test of energies, one molecule's ligand exchanges in r²SCAN+rVV10 released this share of a whole cycle's measured heat, which includes the film's condensation: 72% for Al₂O₃. RPBE has no dispersion term, so can put a state that dispersion binds, as it does a large adsorbed molecule, far too high. The methods' agreement is therefore also counted without it."], "members": [{"member": "Cp", "note": "Its own record lists a doubt.", "r²SCAN+rVV10": 0.92, "HSE06-D3(BJ)": 0.97, "rev-vdW-DF2": 0.75, "RPBE": 0.52, "ωB97M-V": 0.95}, {"member": "EtCp", "r²SCAN+rVV10": 0.89, "HSE06-D3(BJ)": 0.91, "rev-vdW-DF2": 0.7, "RPBE": 0.36, "ωB97M-V": 1.0}, {"member": "iPr-amd", "note": "Its value was withheld."}], "agreement": {"margin": 0.03, "all methods but RPBE": {"on_each_member's_sign": {"agree": 2, "disagree": 0}, "on_each_pair's_order": {"agree": 0, "disagree": 1}}, "all methods": {"on_each_member's_sign": {"agree": 2, "disagree": 0}, "on_each_pair's_order": {"agree": 0, "disagree": 1}}, "HSE06-D3(BJ) against r²SCAN+rVV10": {"on_each_member's_sign": {"agree": 2, "disagree": 0}, "on_each_pair's_order": {"agree": 0, "disagree": 0, "too_close_to_tell": 1}, "mean_difference": 0.035, "mean_absolute_difference_as_percent_of_the_mean_size": 3.9, "mean_absolute_difference_in_changes_between_members_as_percent_of_their_mean_size": 100.0}, "rev-vdW-DF2 against r²SCAN+rVV10": {"on_each_member's_sign": {"agree": 2, "disagree": 0}, "on_each_pair's_order": {"agree": 0, "disagree": 0, "too_close_to_tell": 1}, "mean_difference": -0.18, "mean_absolute_difference_as_percent_of_the_mean_size": 19.9, "mean_absolute_difference_in_changes_between_members_as_percent_of_their_mean_size": 66.7}, "ωB97M-V against r²SCAN+rVV10": {"on_each_member's_sign": {"agree": 2, "disagree": 0}, "on_each_pair's_order": {"agree": 0, "disagree": 0, "too_close_to_tell": 1}, "mean_difference": 0.07, "mean_absolute_difference_as_percent_of_the_mean_size": 7.7, "mean_absolute_difference_in_changes_between_members_as_percent_of_their_mean_size": 266.7}, "RPBE against r²SCAN+rVV10": {"on_each_member's_sign": {"agree": 2, "disagree": 0}, "on_each_pair's_order": {"agree": 0, "disagree": 0, "too_close_to_tell": 1}, "mean_difference": -0.465, "mean_absolute_difference_as_percent_of_the_mean_size": 51.4, "mean_absolute_difference_in_changes_between_members_as_percent_of_their_mean_size": 433.3}}}, {"quantity": "the saddle's energy from the gas, in eV", "methods_and_checks": ["Plane-wave PAW DFT on slabs in the DFT code, with no zero-point terms. A learned potential proposed the structures, r²SCAN+rVV10 converged them, and any other method is a single point on those. This sort of step missed our check against measurements. Against 4 measured apparent activation energies, of silanes with silica's OH and of water with Al–CH₃, with zero-point terms added, r²SCAN+rVV10 was off by 0.27 eV on average (31% of their mean size), and too low in 2. On the same structures the error was 0.26 eV (30%) in HSE06-D3(BJ), 0.28 eV (33%) in rev-vdW-DF2, 0.48 eV (56%) in RPBE. Of 5 differences over 0.3 eV between those cases, r²SCAN+rVV10 had the right sign in 3, and was off by 0.45 eV (55%) on average. One reference was measured in supercritical CO₂, and one is our slope through two measured rates. No barrier of a metal precursor, or on a nitride, was checked. As a rough test of energies, one molecule's ligand exchanges in r²SCAN+rVV10 released this share of a whole cycle's measured heat, which includes the film's condensation: 72% for Al₂O₃. RPBE has no dispersion term, so can put a state that dispersion binds, as it does a large adsorbed molecule, far too high. The methods' agreement is therefore also counted without it."], "members": [{"member": "Cp", "note": "Its own record lists a doubt.", "r²SCAN+rVV10": -0.15, "HSE06-D3(BJ)": -0.01, "rev-vdW-DF2": -0.09, "RPBE": 0.23, "ωB97M-V": 0.11}, {"member": "EtCp", "r²SCAN+rVV10": -0.14, "HSE06-D3(BJ)": -0.02, "rev-vdW-DF2": -0.05, "RPBE": 0.17, "ωB97M-V": 0.12}, {"member": "iPr-amd", "note": "Its value was withheld."}], "agreement": {"margin": 0.03, "all methods but RPBE": {"on_each_member's_sign": {"agree": 0, "disagree": 2}, "on_each_pair's_order": {"agree": 0, "disagree": 0, "too_close_to_tell": 1}}, "all methods": {"on_each_member's_sign": {"agree": 0, "disagree": 2}, "on_each_pair's_order": {"agree": 0, "disagree": 1}}, "HSE06-D3(BJ) against r²SCAN+rVV10": {"on_each_member's_sign": {"agree": 0, "disagree": 0, "too_close_to_tell": 2}, "on_each_pair's_order": {"agree": 0, "disagree": 0, "too_close_to_tell": 1}, "mean_difference": 0.13, "mean_absolute_difference_as_percent_of_the_mean_size": 89.7, "mean_absolute_difference_in_changes_between_members_as_percent_of_their_mean_size": null}, "rev-vdW-DF2 against r²SCAN+rVV10": {"on_each_member's_sign": {"agree": 2, "disagree": 0}, "on_each_pair's_order": {"agree": 0, "disagree": 0, "too_close_to_tell": 1}, "mean_difference": 0.075, "mean_absolute_difference_as_percent_of_the_mean_size": 51.7, "mean_absolute_difference_in_changes_between_members_as_percent_of_their_mean_size": null}, "ωB97M-V against r²SCAN+rVV10": {"on_each_member's_sign": {"agree": 0, "disagree": 2}, "on_each_pair's_order": {"agree": 0, "disagree": 0, "too_close_to_tell": 1}, "mean_difference": 0.26, "mean_absolute_difference_as_percent_of_the_mean_size": 179.3, "mean_absolute_difference_in_changes_between_members_as_percent_of_their_mean_size": null}, "RPBE against r²SCAN+rVV10": {"on_each_member's_sign": {"agree": 0, "disagree": 2}, "on_each_pair's_order": {"agree": 0, "disagree": 0, "too_close_to_tell": 1}, "mean_difference": 0.345, "mean_absolute_difference_as_percent_of_the_mean_size": 237.9, "mean_absolute_difference_in_changes_between_members_as_percent_of_their_mean_size": null}}}, {"quantity": "the adsorption energy, in eV", "methods_and_checks": ["Plane-wave PAW DFT on slabs in the DFT code, with no zero-point terms. A learned potential proposed the structures, r²SCAN+rVV10 converged them, and any other method is a single point on those. This sort of step missed our check against measurements. Against 4 measured apparent activation energies, of silanes with silica's OH and of water with Al–CH₃, with zero-point terms added, r²SCAN+rVV10 was off by 0.27 eV on average (31% of their mean size), and too low in 2. On the same structures the error was 0.26 eV (30%) in HSE06-D3(BJ), 0.28 eV (33%) in rev-vdW-DF2, 0.48 eV (56%) in RPBE. Of 5 differences over 0.3 eV between those cases, r²SCAN+rVV10 had the right sign in 3, and was off by 0.45 eV (55%) on average. One reference was measured in supercritical CO₂, and one is our slope through two measured rates. No barrier of a metal precursor, or on a nitride, was checked. As a rough test of energies, one molecule's ligand exchanges in r²SCAN+rVV10 released this share of a whole cycle's measured heat, which includes the film's condensation: 72% for Al₂O₃. RPBE has no dispersion term, so can put a state that dispersion binds, as it does a large adsorbed molecule, far too high. The methods' agreement is therefore also counted without it."], "members": [{"member": "Cp", "note": "Its own record lists a doubt.", "r²SCAN+rVV10": -0.78, "HSE06-D3(BJ)": -0.77, "rev-vdW-DF2": -0.68, "RPBE": -0.28, "ωB97M-V": -0.75}, {"member": "EtCp", "r²SCAN+rVV10": -0.79, "HSE06-D3(BJ)": -0.72, "rev-vdW-DF2": -0.64, "RPBE": -0.19, "ωB97M-V": -0.8}, {"member": "iPr-amd", "note": "Its own record lists a doubt.", "r²SCAN+rVV10": -0.85, "HSE06-D3(BJ)": -0.78, "rev-vdW-DF2": -0.78, "RPBE": -0.34, "ωB97M-V": -0.76}], "agreement": {"margin": 0.03, "all methods but RPBE": {"on_each_member's_sign": {"agree": 3, "disagree": 0}, "on_each_pair's_order": {"agree": 0, "disagree": 2, "too_close_to_tell": 1}}, "all methods": {"on_each_member's_sign": {"agree": 3, "disagree": 0}, "on_each_pair's_order": {"agree": 0, "disagree": 2, "too_close_to_tell": 1}}, "HSE06-D3(BJ) against r²SCAN+rVV10": {"on_each_member's_sign": {"agree": 3, "disagree": 0}, "on_each_pair's_order": {"agree": 1, "disagree": 0, "too_close_to_tell": 2}, "mean_difference": 0.05, "mean_absolute_difference_as_percent_of_the_mean_size": 6.2, "mean_absolute_difference_in_changes_between_members_as_percent_of_their_mean_size": 85.7}, "rev-vdW-DF2 against r²SCAN+rVV10": {"on_each_member's_sign": {"agree": 3, "disagree": 0}, "on_each_pair's_order": {"agree": 2, "disagree": 0, "too_close_to_tell": 1}, "mean_difference": 0.107, "mean_absolute_difference_as_percent_of_the_mean_size": 13.2, "mean_absolute_difference_in_changes_between_members_as_percent_of_their_mean_size": 114.3}, "ωB97M-V against r²SCAN+rVV10": {"on_each_member's_sign": {"agree": 3, "disagree": 0}, "on_each_pair's_order": {"agree": 0, "disagree": 1, "too_close_to_tell": 2}, "mean_difference": 0.0367, "mean_absolute_difference_as_percent_of_the_mean_size": 5.4, "mean_absolute_difference_in_changes_between_members_as_percent_of_their_mean_size": 142.9}, "RPBE against r²SCAN+rVV10": {"on_each_member's_sign": {"agree": 3, "disagree": 0}, "on_each_pair's_order": {"agree": 2, "disagree": 0, "too_close_to_tell": 1}, "mean_difference": 0.537, "mean_absolute_difference_as_percent_of_the_mean_size": 66.5, "mean_absolute_difference_in_changes_between_members_as_percent_of_their_mean_size": 142.9}}}, {"quantity": "the reaction energy, in eV", "methods_and_checks": ["Plane-wave PAW DFT on slabs in the DFT code, with no zero-point terms. A learned potential proposed the structures, r²SCAN+rVV10 converged them, and any other method is a single point on those. This sort of step missed our check against measurements. Against 4 measured apparent activation energies, of silanes with silica's OH and of water with Al–CH₃, with zero-point terms added, r²SCAN+rVV10 was off by 0.27 eV on average (31% of their mean size), and too low in 2. On the same structures the error was 0.26 eV (30%) in HSE06-D3(BJ), 0.28 eV (33%) in rev-vdW-DF2, 0.48 eV (56%) in RPBE. Of 5 differences over 0.3 eV between those cases, r²SCAN+rVV10 had the right sign in 3, and was off by 0.45 eV (55%) on average. One reference was measured in supercritical CO₂, and one is our slope through two measured rates. No barrier of a metal precursor, or on a nitride, was checked. As a rough test of energies, one molecule's ligand exchanges in r²SCAN+rVV10 released this share of a whole cycle's measured heat, which includes the film's condensation: 72% for Al₂O₃. RPBE has no dispersion term, so can put a state that dispersion binds, as it does a large adsorbed molecule, far too high. The methods' agreement is therefore also counted without it."], "members": [{"member": "Cp", "note": "Its own record lists a doubt.", "r²SCAN+rVV10": 0.01, "HSE06-D3(BJ)": 0.08, "rev-vdW-DF2": -0.05, "RPBE": -0.2, "ωB97M-V": 0.09}, {"member": "EtCp", "r²SCAN+rVV10": 0.1, "HSE06-D3(BJ)": 0.19, "rev-vdW-DF2": 0.06, "RPBE": -0.37, "ωB97M-V": 0.2}, {"member": "iPr-amd", "note": "Its own record lists a doubt.", "r²SCAN+rVV10": 0.5, "HSE06-D3(BJ)": 0.58, "rev-vdW-DF2": 0.42, "RPBE": -0.26, "ωB97M-V": 0.55}], "agreement": {"margin": 0.03, "all methods but RPBE": {"on_each_member's_sign": {"agree": 2, "disagree": 1}, "on_each_pair's_order": {"agree": 3, "disagree": 0}}, "all methods": {"on_each_member's_sign": {"agree": 0, "disagree": 3}, "on_each_pair's_order": {"agree": 1, "disagree": 2}}, "HSE06-D3(BJ) against r²SCAN+rVV10": {"on_each_member's_sign": {"agree": 2, "disagree": 0, "too_close_to_tell": 1}, "on_each_pair's_order": {"agree": 3, "disagree": 0}, "mean_difference": 0.08, "mean_absolute_difference_as_percent_of_the_mean_size": 39.3, "mean_absolute_difference_in_changes_between_members_as_percent_of_their_mean_size": 4.1}, "rev-vdW-DF2 against r²SCAN+rVV10": {"on_each_member's_sign": {"agree": 2, "disagree": 0, "too_close_to_tell": 1}, "on_each_pair's_order": {"agree": 3, "disagree": 0}, "mean_difference": -0.06, "mean_absolute_difference_as_percent_of_the_mean_size": 29.5, "mean_absolute_difference_in_changes_between_members_as_percent_of_their_mean_size": 8.2}, "ωB97M-V against r²SCAN+rVV10": {"on_each_member's_sign": {"agree": 2, "disagree": 0, "too_close_to_tell": 1}, "on_each_pair's_order": {"agree": 3, "disagree": 0}, "mean_difference": 0.0767, "mean_absolute_difference_as_percent_of_the_mean_size": 37.7, "mean_absolute_difference_in_changes_between_members_as_percent_of_their_mean_size": 10.2}, "RPBE against r²SCAN+rVV10": {"on_each_member's_sign": {"agree": 0, "disagree": 2, "too_close_to_tell": 1}, "on_each_pair's_order": {"agree": 1, "disagree": 2}, "mean_difference": -0.48, "mean_absolute_difference_as_percent_of_the_mean_size": 236.1, "mean_absolute_difference_in_changes_between_members_as_percent_of_their_mean_size": 112.2}}}]}